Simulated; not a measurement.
{"material": "amorphous SiO₂/largely crystalline HfO₂ with an oxide layer of 75% Y and 25% Mg", "family": "dipole layers between amorphous silica and largely crystalline hafnia", "design": {"dopant": "Mg", "codopant": "Y", "share": 75}, "added_cations_1e14_per_cm2": {"Mg": 1.81, "Y": 5.44}, "method": "Learned potentials made this structure. NEP89 quenched the two films, and PET-MAD relaxed them, and then, with every mass set to 25 u, melted the middle of the stack at 5000 K, held it at 3200 K for 4.5 ps, cooled it to 1400 K in 9 ps and then to 100 K, and relaxed it. r²SCAN at 500 eV (PAW, Γ point, dipole correction) then relaxed it for up to 12 steps, towards 0.12 eV/Å. Atoms tagged 0 stayed where the potentials put them, and those tagged 2 moved as one body. The undoped stacks' and crystalline oxides' values were calculated beforehand in the DFT code, with the same PAW files. A threshold shift is the vacuum step of a blank, which is the same stack with a layer of HfO₂, less this stack's.", "check_against_measurements": "This method missed its check: for six elements, differences between mean shifts were 0.32 V off, where 0.25 was allowed and predicting no change gives 0.44. That supports a large change's direction, and not its size. The other quantities are unchecked. Measured with Y alone, in other stacks: −0.14 V for 0.1 nm of its oxide, and −0.22 V for 0.7 nm (Zheng et al., IEEE Transactions on Electron Devices, 2022).", "limits": "There is no silicon channel, gate metal or fixed charge, and the layer was put at the interface by hand. The potentials have no explicit long-range electrostatics. PET-MAD's energies favour large dipoles more than r²SCAN's do, so it probably exaggerates differences between layers. The slab's free faces can set its gap. The melt's height is fixed by an assumed volume for each oxide, which the added thickness mostly repeats.", "note": "This is one small glass. Its step scatters from glass to glass by 0.6 to 1.2 V, depending on the layer, so only the mean of many is a prediction. A state's shares are as the DFT code divides it among the atoms, and another division would give other shares.", "zero_of_the_shifts": "The blank only adds HfO₂ to HfO₂, which should shift nothing, yet its vacuum step lies 0.26 ± 0.05 V from that of the stack with no layer, for an unknown cause. So the zero of these shifts is unsure by about that much, and those from the blank were mostly more negative than the measured ones.", "threshold_shift_of_all_cells_V": {"mean": -0.417, "standard_error": 0.074, "cells": 127, "mean_from_the_stack_with_no_layer": -0.151}, "r2SCAN": {"vacuum_step_hafnia_less_silica_eV": -1.082, "slab_gap_eV": 4.184, "highest_filled_state_shares": {"O": 0.95, "Si": 0.01, "Hf": 0.03, "Y": 0.01, "Mg": 0.0}, "lowest_empty_state_shares": {"O": 0.4, "Si": 0.0, "Hf": 0.6, "Y": 0.0, "Mg": 0.0}, "threshold_shift_V": -0.747, "largest_force_left_eV_per_angstrom": 0.102, "dopants": {"Mg": {"effective_coordination_number": 3.6, "oxygen_bond_angstrom": 1.975, "share_of_its_oxygens_on_Si": 0.71, "share_of_its_oxygens_on_Hf": 0.43}, "Y": {"effective_coordination_number": 4.84, "oxygen_bond_angstrom": 2.251, "share_of_its_oxygens_on_Si": 0.38, "share_of_its_oxygens_on_Hf": 0.65}}, "Si_O_Si_bridges": 40, "oxygens_on_one_Si": 16, "O_O_bonds": 0}, "structure_from_the_learned_potentials": {"cell_angstrom": [10.5, 10.5, 29.0], "elements": "O O Si O O Si O O O O Si Si O Si O O Si Si Si O Si O O O Si Si O O O O Si Si O O O O Si O O O O O Si O Si Si O Si O O O O Si O O O O O O O O Si O Si Si Si O O Si O O O O O Hf O O O O O O Hf Hf Hf Hf O Hf Hf O O O O O O O Hf O Hf O O O O O O Hf O Hf Hf O O Hf O Hf O O O O O Hf Hf Hf O O Hf O O O Hf O O O Hf Hf O O Hf O O O O Hf Hf O O O Y Y O Y Mg O O O O O O Y Y O Mg O Y O", "tags": "1001110011011110011100101001010001101000000101000011000101100111111101012112212121111221111122222121122112221122212211111111222211122122121122221111111111111111111", "positions_angstrom": [[8.646, 3.653, 12.278], [4.109, 6.675, 7.442], [1.584, 4.051, 7.965], [10.385, 1.335, 11.736], [7.461, 5.401, 10.866], [1.3, 4.875, 11.018], [2.352, 7.379, 5.689], [8.678, 5.124, 7.582], [4.024, 1.58, 10.443], [8.73, 3.39, 9.652], [1.629, 8.667, 6.409], [8.355, 7.62, 16.522], [9.171, 7.409, 17.945], [1.637, 9.506, 9.302], [6.497, 9.228, 12.554], [1.655, 8.47, 8.036], [7.398, 9.168, 8.498], [2.541, 9.297, 13.527], [7.884, 8.791, 11.747], [3.838, 5.695, 13.438], [3.836, 0.393, 6.267], [2.869, 3.189, 7.497], [3.738, 10.383, 13.917], [0.127, 3.354, 7.801], [8.278, 4.566, 16.468], [7.943, 5.652, 6.218], [7.91, 9.407, 5.398], [0.374, 9.346, 10.304], [6.96, 10.434, 7.578], [3.19, 9.544, 9.902], [5.672, 6.67, 7.862], [6.789, 10.482, 5.957], [5.194, 10.15, 5.717], [1.713, 0.657, 9.022], [1.774, 1.78, 14.665], [5.534, 3.272, 6.623], [0.095, 10.234, 11.664], [0.074, 8.82, 5.921], [6.182, 8.06, 8.558], [6.534, 6.389, 6.53], [7.602, 4.289, 5.346], [2.514, 9.981, 6.015], [3.943, 3.288, 6.268], [6.478, 1.323, 11.511], [9.007, 8.393, 6.124], [5.177, 2.28, 11.401], [3.984, 0.674, 7.872], [2.973, 6.073, 6.436], [8.116, 2.613, 7.249], [3.692, 1.853, 5.513], [1.547, 3.865, 12.196], [1.756, 4.326, 9.556], [9.042, 3.619, 8.097], [3.614, 4.779, 5.614], [7.008, 1.477, 5.313], [4.883, 6.37, 11.141], [8.846, 6.849, 5.571], [2.183, 6.25, 11.296], [8.696, 6.125, 15.837], [8.65, 8.45, 7.722], [5.913, 5.393, 8.83], [3.345, 0.613, 9.346], [9.114, 9.807, 12.219], [8.789, 4.432, 10.875], [3.541, 6.553, 12.117], [5.88, 5.266, 10.452], [8.297, 7.375, 12.371], [5.388, 3.78, 10.848], [7.038, 2.917, 6.083], [7.748, 9.225, 10.116], [1.665, 5.462, 7.187], [4.766, 2.316, 12.999], [0.563, 6.001, 23.681], [9.29, 4.377, 17.805], [2.841, 4.235, 19.582], [8.203, 7.743, 21.672], [5.482, 0.747, 21.867], [1.564, 7.324, 17.744], [8.247, 2.491, 23.626], [4.358, 0.766, 18.173], [0.557, 2.502, 23.686], [3.121, 1.097, 15.815], [2.904, 7.814, 19.505], [8.019, 4.321, 19.572], [5.297, 6.006, 17.939], [0.556, 9.504, 23.687], [6.955, 4.242, 23.254], [8.054, 7.869, 19.628], [1.646, 6.02, 19.936], [6.72, 0.958, 17.458], [9.413, 5.956, 20.04], [6.83, 2.743, 19.46], [8.203, 4.24, 21.668], [8.247, 9.488, 23.632], [5.482, 4.247, 21.864], [1.705, 7.753, 23.258], [0.232, 0.749, 21.87], [5.357, 2.509, 18.098], [2.953, 7.758, 21.671], [4.157, 2.537, 19.962], [9.262, 9.421, 20.058], [8.203, 0.739, 21.674], [5.482, 7.75, 21.866], [9.452, 2.662, 19.888], [5.361, 9.613, 17.375], [0.23, 7.752, 21.871], [4.367, 2.498, 22.153], [6.953, 7.743, 23.257], [1.789, 1.181, 17.444], [3.453, 9.666, 16.519], [1.703, 0.752, 23.261], [8.252, 5.987, 23.627], [9.618, 2.496, 22.155], [4.602, 2.437, 16.018], [5.806, 2.495, 23.681], [2.998, 9.504, 23.631], [1.636, 2.363, 19.769], [1.733, 9.51, 19.111], [2.841, 0.645, 19.534], [0.323, 5.978, 18.492], [0.324, 2.472, 18.277], [9.511, 1.077, 17.597], [1.661, 8.838, 14.775], [5.81, 0.357, 13.462], [2.954, 4.25, 21.668], [3.004, 6.002, 23.622], [3.001, 2.505, 23.63], [9.62, 5.996, 22.155], [1.342, 4.268, 18.045], [4.455, 7.837, 18.115], [4.25, 4.245, 18.086], [9.616, 9.499, 22.158], [6.952, 0.742, 23.258], [6.834, 9.245, 18.906], [5.81, 5.996, 23.678], [4.37, 5.999, 22.149], [6.91, 6.056, 19.304], [0.232, 4.247, 21.87], [4.148, 5.98, 19.91], [4.04, 9.493, 20.122], [1.708, 4.25, 23.256], [4.366, 9.499, 22.156], [5.805, 9.495, 23.684], [2.953, 0.756, 21.674], [6.45, 5.611, 14.042], [8.44, 5.518, 13.526], [4.861, 4.166, 14.562], [10.173, 5.294, 10.904], [5.311, 7.353, 14.612], [8.405, 1.667, 12.217], [8.566, 3.667, 15.218], [6.721, 7.604, 16.659], [4.656, 5.921, 16.019], [1.498, 10.024, 12.489], [6.817, 4.424, 17.21], [3.463, 8.084, 12.802], [8.141, 0.528, 15.877], [1.213, 9.254, 16.871], [7.534, 1.181, 13.953], [1.301, 2.141, 12.857], [6.014, 9.873, 15.391], [8.081, 0.726, 19.351], [9.004, 8.943, 15.891]]}, "structure_after_r2SCAN": {"cell_angstrom": [10.5, 10.5, 29.0], "elements": "O O Si O O Si O O O O Si Si O Si O O Si Si Si O Si O O O Si Si O O O O Si Si O O O O Si O O O O O Si O Si Si O Si O O O O Si O O O O O O O O Si O Si Si Si O O Si O O O O O Hf O O O O O O Hf Hf Hf Hf O Hf Hf O O O O O O O Hf O Hf O O O O O O Hf O Hf Hf O O Hf O Hf O O O O O Hf Hf Hf O O Hf O O O Hf O O O Hf Hf O O Hf O O O O Hf Hf O O O Y Y O Y Mg O O O O O O Y Y O Mg O Y O", "tags": "1001110011011110011100101001010001101000000101000011000101100111111101012112212121111221111122222121122112221122212211111111222211122122121122221111111111111111111", "positions_angstrom": [[8.674, 3.697, 12.18], [4.109, 6.675, 7.442], [1.584, 4.051, 7.965], [10.392, 1.429, 11.632], [7.46, 5.459, 10.834], [1.268, 4.962, 10.954], [2.352, 7.379, 5.689], [8.678, 5.124, 7.582], [3.946, 1.684, 10.369], [8.684, 3.381, 9.632], [1.629, 8.667, 6.409], [8.512, 7.697, 16.235], [9.404, 7.527, 17.616], [1.609, 9.539, 9.272], [6.507, 9.266, 12.469], [1.655, 8.47, 8.036], [7.398, 9.168, 8.498], [2.549, 9.38, 13.404], [7.913, 8.876, 11.691], [3.823, 5.776, 13.31], [3.836, 0.393, 6.267], [2.869, 3.189, 7.497], [3.757, 10.453, 13.772], [0.127, 3.354, 7.801], [8.459, 4.631, 16.205], [7.943, 5.652, 6.218], [7.91, 9.407, 5.398], [0.332, 9.395, 10.253], [6.96, 10.434, 7.578], [3.144, 9.607, 9.911], [5.672, 6.67, 7.862], [6.789, 10.482, 5.957], [5.194, 10.15, 5.717], [1.676, 0.679, 8.944], [1.816, 1.861, 14.588], [5.534, 3.272, 6.623], [0.09, 10.327, 11.59], [0.074, 8.82, 5.921], [6.182, 8.06, 8.558], [6.534, 6.389, 6.53], [7.602, 4.289, 5.346], [2.514, 9.981, 6.015], [3.943, 3.288, 6.268], [6.441, 1.38, 11.342], [9.007, 8.393, 6.124], [5.137, 2.339, 11.305], [3.984, 0.674, 7.872], [2.973, 6.073, 6.436], [8.116, 2.613, 7.249], [3.692, 1.853, 5.513], [1.452, 4.012, 12.188], [1.772, 4.328, 9.549], [9.042, 3.619, 8.097], [3.614, 4.779, 5.614], [7.008, 1.477, 5.313], [4.873, 6.473, 11.053], [8.846, 6.849, 5.571], [2.147, 6.343, 11.19], [8.833, 6.189, 15.572], [8.65, 8.45, 7.722], [5.913, 5.393, 8.83], [3.295, 0.657, 9.316], [9.105, 9.934, 12.168], [8.778, 4.483, 10.79], [3.512, 6.642, 12.006], [5.872, 5.332, 10.443], [8.381, 7.47, 12.264], [5.347, 3.869, 10.854], [7.038, 2.917, 6.083], [7.766, 9.308, 10.08], [1.665, 5.462, 7.187], [4.756, 2.348, 12.899], [0.816, 6.095, 23.357], [9.485, 4.464, 17.514], [3.052, 4.31, 19.271], [8.456, 7.836, 21.348], [5.736, 0.84, 21.543], [1.764, 7.456, 17.493], [8.5, 2.584, 23.303], [4.532, 0.896, 17.86], [0.81, 2.595, 23.362], [3.266, 1.15, 15.606], [3.102, 7.906, 19.199], [8.246, 4.413, 19.282], [5.508, 6.082, 17.69], [0.809, 9.597, 23.363], [7.208, 4.335, 22.93], [8.293, 7.962, 19.316], [1.88, 6.091, 19.625], [6.923, 1.039, 17.205], [9.66, 6.054, 19.719], [7.067, 2.843, 19.16], [8.456, 4.333, 21.345], [8.5, 9.581, 23.308], [5.735, 4.34, 21.54], [1.958, 7.846, 22.934], [0.485, 0.843, 21.546], [5.574, 2.603, 17.811], [3.206, 7.852, 21.347], [4.394, 2.628, 19.661], [9.504, 9.509, 19.726], [8.456, 0.832, 21.35], [5.735, 7.844, 21.542], [9.685, 2.738, 19.579], [5.484, 9.693, 17.178], [0.483, 7.845, 21.547], [4.62, 2.591, 21.829], [7.206, 7.836, 22.933], [1.971, 1.216, 17.272], [3.546, 9.729, 16.364], [1.956, 0.845, 22.937], [8.505, 6.08, 23.303], [9.871, 2.59, 21.832], [4.759, 2.492, 15.754], [6.059, 2.589, 23.357], [3.251, 9.597, 23.308], [1.853, 2.482, 19.49], [1.904, 9.593, 18.947], [3.036, 0.736, 19.239], [0.56, 6.063, 18.181], [0.53, 2.561, 17.996], [9.743, 1.114, 17.29], [1.677, 8.95, 14.657], [5.83, 0.437, 13.333], [3.207, 4.343, 21.344], [3.256, 6.095, 23.298], [3.254, 2.598, 23.306], [9.873, 6.089, 21.831], [1.551, 4.344, 17.727], [4.657, 7.896, 17.842], [4.446, 4.322, 17.783], [9.869, 9.592, 21.834], [7.205, 0.835, 22.934], [7.049, 9.323, 18.636], [6.063, 6.089, 23.354], [4.623, 6.092, 21.826], [7.156, 6.141, 19.007], [0.485, 4.34, 21.546], [4.388, 6.059, 19.609], [4.292, 9.598, 19.765], [1.961, 4.343, 22.932], [4.619, 9.593, 21.833], [6.058, 9.588, 23.361], [3.206, 0.849, 21.351], [6.516, 5.69, 13.792], [8.533, 5.59, 13.348], [4.942, 4.275, 14.389], [10.148, 5.361, 10.761], [5.415, 7.452, 14.388], [8.388, 1.744, 12.032], [8.762, 3.722, 14.969], [6.891, 7.658, 16.407], [4.797, 6.02, 15.794], [1.499, 10.126, 12.391], [6.992, 4.494, 16.916], [3.447, 8.172, 12.666], [8.3, 0.608, 15.616], [1.248, 9.411, 16.739], [7.534, 1.299, 13.771], [1.242, 2.274, 12.822], [6.066, 9.942, 15.196], [8.294, 0.804, 19.053], [9.1, 9.025, 15.569]]}, "run_times": ["melt and quench of 2 cells with the learned potential PET-MAD, 64 runs (163 atoms): 2,088 to 6,359 s each on 4 vCPUs (AMD EPYC, Intel Xeon).", "r²SCAN relaxation, 127 runs (163 atoms): 118 to 863 s each on 16 vCPUs (AMD EPYC, Intel Xeon).", "HSE06 single point, 4 runs (163 atoms): 732 to 803 s each on 16 vCPUs (AMD EPYC, Intel Xeon)."]}